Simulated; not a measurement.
{"formula": "Ag8SiSe6", "space_group": "Pmn2_1", "property": "orbital make-up of the electronic states", "method": {"name": "r²SCAN, with Löwdin's projections of the states", "program": "our DFT code", "known_error": "In our tests on 61 crystals, our DFT code and VASP agreed within 0.05 eV on a centre and 1 point on a share nine times in ten, but another choice of orbitals often changes a share by 10 to 60% of itself, and typically moves a centre by 0.1 eV, or by 0.3 for an early metal's d and 0.7 for a metal's p."}, "notes": ["Our DFT code projects the states on free atoms' orbitals, made orthogonal by Löwdin's method, and our own script averages over energy, so counts and shares are approximate.", "A shell's centre is the mean energy of the middle 80% of its filled states, over all its element's atoms, and its marks are the means around their 10% and 90% points. Its count includes its share of the bonds, so a formally empty shell has one too.", "Energies are from the valence-band top, and states are counted down to −12 eV, or −17 for Si 3p and Se 4p. A shell may have gaps between its marks, so its centre is a mean and needn't be a level. Weight in a distant band can pull a mark far out, and the centre too.", "The shares of the highest filled and the lowest empty state are means over any states that are degenerate with them. Those within 0.3 eV can differ, since a flatter band nearby can outweigh that state.", "These states are calculated without spin–orbit coupling, which would split Se 4p.", "The remaining notes are on the crystal's structure and ground state.", "r²SCAN puts Cu's and Ag's filled d levels too high, so such a compound's gap is typically 0.6 to 1.1 eV too narrow, and can close."], "caution": "Some of these results are doubtful; see the notes after them.", "values": {"filled_shells": {"Ag 4d": {"electrons_per_atom": 9.9, "centre_eV": -3.63, "lower_mark_eV": -4.8, "upper_mark_eV": -2.2}, "Si 3p": {"electrons_per_atom": 2.3, "centre_eV": null, "lower_mark_eV": null, "upper_mark_eV": -2.3}, "Se 4p": {"electrons_per_atom": 4.8, "centre_eV": -3.01, "lower_mark_eV": -5.5, "upper_mark_eV": -0.5}}, "shares_within_0.3_eV_of_the_valence_band_top_percent": {"Se 4p": 65, "Ag 4d": 29, "the rest": 5}, "shares_within_0.3_eV_of_the_conduction_band_bottom_percent": {"Se 4p": 23, "Ag 4d": 10, "the rest": 68}, "shares_of_the_highest_filled_state_percent": {"Se 4p": 67, "Ag 4d": 28, "the rest": 5}, "shares_of_the_lowest_empty_state_percent": {"Se 4p": 15, "Ag 4d": 10, "the rest": 76}}, "structure": {"cell": {"a": 7.924, "b": 7.727, "c": 10.828}, "sites": [["Ag", "2a", 0, 0.1207, 0], ["Ag", "2a", 0, 0.2225, 0.4354], ["Ag", "4b", 0.1963, 0.038, 0.2252], ["Ag", "4b", 0.1987, 0.6489, 0.1122], ["Ag", "4b", 0.2089, 0.6039, 0.8211], ["Si", "2a", 0, 0.7505, 0.4758], ["Se", "2a", 0, 0.3189, 0.2002], ["Se", "2a", 0, 0.5115, 0.6021], ["Se", "2a", 0, 0.7884, 0.953], ["Se", "2a", 0, 0.9841, 0.6038], ["Se", "4b", 0.2399, 0.7505, 0.3586]], "relaxed_in": "r²SCAN", "starting_structure": "a calculated one from the Alexandria database"}, "ground_state": {"method": "r²SCAN", "program": "our DFT code", "energy_above_hull_meV_per_atom": 0, "magnetic_order": "none"}, "notes_on_the_results": {"notes": ["Part of Si 3p lies far down, among the s bands, which pull its lower mark down to −13.3 eV, and can pull its centre too, which comes out at −6.40 eV, so neither is given as a value.", "At the conduction-band bottom the band is so light that few k-points lie near it, so the shares within 0.3 eV of it may be off by 10 points.", "The rest of the states lies in shells that aren't named, such as most elements' outer s, or in no orbital, as between the atoms. At the conduction-band bottom it is so large that the named shells are a poor description. Most metals' empty p shells aren't projected on, so their neighbours' counts and shares take in part of that weight."]}, "run_times": {"this_property": ["Our DFT code, r²SCAN single point with density of states (30 atoms, 48 k-points, 245-point k-mesh for the density of states): 2.1 min on 16 vCPUs (AMD EPYC)."]}}